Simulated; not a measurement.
{"formula": "CaAs", "space_group": "P-62m", "property": "point defect", "of": {"defect": "Se on As's site", "site": ["As", "4h", "1/3", "2/3", 0.2171]}, "method": {"name": "r²SCAN+rVV10 supercell at one k-point, searched from several starting structures in PBEsol, corrected for its size, and set against HSE06's band edges", "program": "VASP 6.6.1, with our DFT code for the band edges and the permittivity, and pydefect 0.10.1 for the correction", "known_error": "Twenty donors' levels were 0.15 eV from measured ones on average, but the seven deeper than 0.1 eV were 0.4 off and the worst 1.4; formation energies were 0.5 eV off for Schottky and Frenkel pairs, nearly all in halides, and a like calculation of neutral oxygen vacancies was 0.8 eV off; those tests had no host whose gap r²SCAN closes."}, "notes": ["Only the nearest neighbours are listed, so longer bonds may be left out."], "caution": "Some of these results are doubtful; see the notes after them.", "structure": {"cell": {"a": 7.831, "c": 5.884}, "sites": [["Ca", "3f", 0.3156, 0, 0], ["Ca", "3g", 0.6496, 0, 0.5], ["As", "2e", 0, 0, 0.2879], ["As", "4h", "1/3", "2/3", 0.2171]], "relaxed_in": "r²SCAN+rVV10", "starting_structure": "a measured one from the Crystallography Open Database"}, "values": {"host_band_gap_eV": 0.39, "stable_charges": null, "transition_levels": [{"charges": "0/-1", "above_valence_band_eV": null, "below_conduction_band_eV": null}], "formation_energy_with_fermi_level_at_valence_band_top_eV": {"0": null, "-1": 0.88}, "formation_energy_with_fermi_level_in_mid_gap_eV": null, "growth_for_these_energies": {"favours_the_defect": "most", "chemical_potentials_from_elements_at_0_K_eV": {"Se": -2.15, "As": -0.07}, "in_equilibrium_with": ["solid CaSe from the Materials Project"]}}, "ground_state": {"method": "r²SCAN+rVV10", "program": "our DFT code", "energy_above_hull_meV_per_atom": 0, "magnetic_order": "none"}, "notes_on_the_results": {"notes": ["Charges from +1 to −1 were calculated, in a supercell of 48 atoms whose images lie 9.8 Å apart. There, at one mean-value k-point, away from Γ, VASP relaxed eleven defect structures with PBEsol, and then, with r²SCAN+rVV10, the best at each charge that the defect held. A relaxation stops, often at its first step in the second functional, once it is predicted to gain under 4 meV more in the first or 8 meV in the second, and that gain is counted. One that runs out of steps may have up to 50 meV left. The size correction (after Kumagai and Oba) uses a static permittivity of 9.9 to 18.8 by axis. That permittivity may not be converged. Of two sites it is on the one that is lowest at a charge of +1, by 0.33 eV in PBEsol. Its other charges were started only there, and on another site its levels may differ.", "Aligned by the mean electrostatic potential, HSE06's valence-band top lies 0.15 eV below r²SCAN+rVV10's, and its conduction-band bottom 0.18 eV above r²SCAN+rVV10's, whose gap is 0.06 eV with the supercell's settings. Unless it is said below, a deep level stays put while those edges move, so its depth changes by that edge's shift.", "At a charge of −1, it has 6 Ca at 2.94 Å and 2 As at 3.04 to 3.07 Å, where As had 1 As at 2.56 Å and 6 Ca at 2.97 to 3.04 Å.", "By a count of its electrons it could be a donor, but no run at a positive charge gave a state that is counted. r²SCAN's valence band lies above HSE06's, and may cover a donor level. So any level near that band may be wrong, and a positive charge may be stable. The hole at a charge of 0 may then be deep, so that charge's energy and levels aren't settled. That charge may be the lowest in mid-gap, so the energy there isn't settled.", "These numbers aren't settled, and are only for information. The charges that came out stable are 0 and −1. With the Fermi level at the valence-band top, the formation energy came out at 0.83 eV at a charge of 0. Counted from the valence-band top, the runs put the level (0/−1) at 0.05 eV. In mid-gap the formation energy came out at 0.68 eV.", "The supercell's shape and volume were held, and the strain around this Se reaches its images, so the formation energies may be too high or too low.", "The remaining notes are on the crystal's structure and ground state.", "Learned potentials relaxed some other structures of this formula and put them higher, and DFT didn't calculate them, so one may still be lower.", "In r²SCAN+rVV10, a gap as narrow as this crystal's is often half the real one, or less."]}, "run_times": {"this_property": ["Our DFT code, r²SCAN single point, 2 runs (12 atoms): 14 s (36 k-points) and 25 s (441 k-points) on 4 vCPUs (AMD EPYC).", "Our DFT code, r²SCAN single point with band energies (12 atoms, 96 k-points, bands at 65 k-points): 18 s on 16 vCPUs (AMD EPYC).", "Our DFT code, r²SCAN single point with band energies, 2 runs (12 atoms, 96 k-points): 14 s (bands at 6 k-points) and 22 s (bands at 12 k-points) on 4 vCPUs (AMD EPYC).", "Our DFT code, HSE06 single point with band energies (12 atoms, 80 k-points, bands at 2 k-points): 1.9 min on 16 vCPUs (Intel Xeon).", "Our DFT code, r²SCAN single point with band energies (12 atoms, 80 k-points, bands at 4 k-points): 22 s on 4 vCPUs (Intel Xeon).", "Our DFT code, r²SCAN DFPT Γ-point phonons, permittivity and Born charges with their ground state (12 atoms, 96 k-points, 1,400-point k-mesh for the density and further k-points of its own for the field's response): 6.0 min on 16 vCPUs (Intel Xeon).", "pydefect, finite-size charge corrections, 10 runs: 2 s each on 4 vCPUs (AMD EPYC), summing to 20 s.", "Its runs, timed or not, include those on the perfect crystal, and any on an element, but not those behind its hull of competing phases."]}}